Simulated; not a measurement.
{"formula": "TlMgFe2Cl8", "space_group": "P-1", "property": "relaxed structure and formation energy", "method": {"name": "r²SCAN+U+rVV10 (U = 2.5 eV on Fe)", "program": "our DFT code", "known_error": "On oxides and halides with a U in our tests, it missed measured formation enthalpies by 0.03 eV per atom and volumes by 2% on average. Its competing phases and elements may have used any of our builds. Put on one zero, their energies agreed within 0.13 meV per atom in nine of ten, but about one magnetic run in fifty ended in another state."}, "notes": ["A learned potential took the relaxation's first steps, and DFT finished it. No distortion of lower symmetry was looked for, except any that an order of spins or orbitals brings, so the crystal may be unstable against one.", "The values with spin–orbit coupling rest on a further run, with no atom moved and the spins started along c. All the others leave it out. In our tests on six compounds, our DFT code and VASP differed by 0.01 eV per atom on average in the coupling's effect on the formation energy.", "The hull is built from a list of measured and predicted phases of these elements, in the same method. Most of those were relaxed by a learned potential and then loosely by DFT, which in a few left the potential's cell as it was.", "The energies of the metals with a U, and of O₂, F₂ and Cl₂, each have a shift that is fitted to measured formation enthalpies.", "The states at the Fermi level are averaged over about 0.1 eV.", "A label such as Cl1 counts that element's sites, in the structure's order.", "The formation energy is relative to hcp Tl, hcp Mg, Fe's fitted energy and Cl₂'s fitted energy.", "Our list of phases has no other structure of this formula, so none was compared.", "r²SCAN+U+rVV10 can choose the wrong magnetic order, or give one to a crystal that really has none.", "With a U, an order of the d orbitals can distort a crystal far more than it really does."], "caution": "Some of these results are doubtful; see the notes after them.", "values": {"formation_energy_eV_per_atom": -1.322, "energy_above_hull_meV_per_atom": 81, "band_gap_eV": 0.0, "states_at_fermi_level_per_eV_per_atom": 0.75, "unenhanced_sommerfeld_coefficient_mJ_per_K2_per_mol_of_atoms": 1.77, "density_g_per_cm3": 3.51, "volume_Å3_per_atom": 24.59, "magnetic_order": "ferromagnetic", "kind_of_order_is_decided_in_this_method": false, "net_moment_μB_per_formula_unit": 9.0, "formation_energy_with_spin_orbit_eV_per_atom": -1.305, "band_gap_with_spin_orbit_eV": 0.0, "states_at_fermi_level_with_spin_orbit_per_eV_per_atom": 0.75, "dimensions_of_bonding": 3, "is_polar": false, "nearest_neighbours_Å": {"Fe–Cl": 2.22, "Mg–Cl": 2.5, "Tl–Cl": 3.53}, "neighbours": {"Tl": "12 Cl at 3.53 to 3.62 Å [TlCl₁₂ cuboctahedron]", "Mg": "6 Cl at 2.50 Å [MgCl₆ octahedron]", "Fe": "4 Cl (1 at 2.22 and 3 at 2.27 Å) [FeCl₄ tetrahedron, angles 105 to 113°]", "Cl1, Cl2 and Cl4": "1 Fe at 2.27 Å, 1 Mg at 2.50 Å and 1 Tl at 3.53 to 3.61 Å", "Cl3": "1 Fe at 2.22 Å and 3 Tl (1 at 3.57, 1 at 3.59 and 1 at 3.62 Å)"}, "lowest_mixture_of_other_formulas": [{"formula": "TlFeCl3", "space_group": "Pnma", "share_of_atoms": 0.417, "formation_energy_eV_per_atom": -1.23, "structure_is_by_analogy": true}, {"formula": "FeCl3", "space_group": "R-3", "share_of_atoms": 0.333, "formation_energy_eV_per_atom": -1.054, "structure_is_from": "the Materials Project"}, {"formula": "MgCl2", "space_group": "R-3m", "share_of_atoms": 0.25, "formation_energy_eV_per_atom": -2.155, "structure_is_from": "the Materials Project"}], "energy_above_that_mixture_meV_per_atom": 81}, "structure": {"cell": {"a": 6.187, "b": 6.213, "c": 9.473, "alpha": 71.24, "beta": 89.71, "gamma": 60.54}, "sites": [["Tl", "1a", 0, 0, 0], ["Mg", "1f", 0.5, 0, 0.5], ["Fe", "2i", 0.2454, 0.5082, 0.7393], ["Cl", "2i", 0.1303, 0.4401, 0.3367], ["Cl", "2i", 0.2172, 0.9088, 0.6669], ["Cl", "2i", 0.3318, 0.3377, 0.9908], ["Cl", "2i", 0.4268, 0.7911, 0.3345]], "relaxed_in": "r²SCAN+U+rVV10 (U = 2.5 eV on Fe)", "before_relaxation": {"source": "a calculated one from the Alexandria database", "space_group": "R-3", "cell": {"a": 6.355, "c": 27.979}, "sites": [["Tl", "3a", 0, 0, 0], ["Mg", "3b", 0, 0, 0.5], ["Fe", "6c", 0, 0, 0.2434], ["Cl", "6c", 0, 0, 0.3226], ["Cl", "18f", 0.0035, 0.3243, 0.5534]]}}, "notes_on_the_results": {"notes": ["The crystal's relaxation began in space group R-3 with 12 atoms in the primitive cell, and didn't keep that symmetry.", "Through its 12 Cl, Tl shares edges with 6 Tl and 6 Fe, and corners with 6 Mg. Through its 6 Cl, Mg shares corners with 6 Tl and 6 Fe. Through its 4 Cl, Fe shares edges with 3 Tl, and corners with 3 Mg.", "The magnetic order is undecided, since the lowest states are too close to rank with confidence.", "Occupations of the d shells' natural orbitals, out of 1 for each spin, with U = 2.5 eV on Fe: Fe, majority 1.00 × 5 and minority 0.60, 0.17, 0.15, 0.12, 0.08.", "The electrons with a U may settle in several states, and this is the lowest that a search found in this cell. The orbitals with a U have less symmetry than the starting structure, and the atoms were free to follow.", "Its Fermi level lies about 0.1 eV above a gap of about 1.4 eV, with 1 electron between them for every 12 atoms, and about 0.1 eV below a gap of about 1.5 eV, with 1 hole between them for every 12 atoms.", "The crystal comes out as a metal with its U, which suits insulators: a U favours moments, and an order of charges or orbitals that would open a gap can be missed."]}, "run_times": {"relaxation_and_ground_state": ["The learned potential PET-OMat, first guess at the structure, which DFT may not use (12 atoms): 12 s on 4 vCPUs (Intel Xeon).", "Our DFT code, r²SCAN+U+rVV10 single point, 2 runs (12 atoms, 32 k-points, spin-polarised): 86 s to 13 min each on 4 vCPUs (Intel Xeon).", "Our DFT code, r²SCAN+U+rVV10 single point, 2 runs (12 atoms, spin-polarised): 5.2 min (32 k-points) and 7.6 min (108 k-points, light settings) on 16 vCPUs (Intel Xeon).", "Our DFT code, r²SCAN+U+rVV10 search for the lowest filling of the orbitals, 3 runs (12 atoms, spin-polarised, light settings): from 61 s to 9.5 min (both of those: 12 k-points) on 4 vCPUs (Intel Xeon), summing to 20 min.", "Our DFT code, r²SCAN+U+rVV10 single point, 3 runs (12 atoms, spin-polarised): from 19 s (18 k-points, light settings) to 46 s (32 k-points) on 4 vCPUs (Intel Xeon), summing to 87 s.", "Our DFT code, r²SCAN+U+rVV10 single point, 26 runs: from 11 s (12 atoms, 120 k-points, spin-polarised, light settings) to 45 s (24 atoms, 60 k-points, spin-polarised, light settings) on 16 vCPUs (Intel Xeon), summing to 10 min.", "Our DFT code, r²SCAN+U+rVV10 single point, with its SCF unconverged (12 atoms, 32 k-points, spin-polarised): 10 min on 4 vCPUs (Intel Xeon).", "Our DFT code, r²SCAN+U+rVV10 relaxation, 7 runs (spin-polarised): from 37 s (12 atoms, 140 k-points, 2 steps) to 3.1 min (24 atoms, 200 k-points, 3 steps) on 16 vCPUs (Intel Xeon), summing to 13 min.", "Our DFT code, r²SCAN+U+rVV10 single point with band energies, 2 runs (12 atoms, 400 k-points, spin-polarised): 73 s (bands at 52 k-points) and 82 s (bands at 430 k-points) on 16 vCPUs (Intel Xeon).", "Our DFT code, r²SCAN+U+rVV10 single point with density of states (12 atoms, 75 k-points, 600-point k-mesh for the density of states, spin-polarised): 34 s on 16 vCPUs (Intel Xeon).", "Our DFT code, r²SCAN+U+rVV10+SOC single point with density of states (12 atoms, 75 k-points, 600-point k-mesh for the density of states): 4.0 min on 16 vCPUs (Intel Xeon).", "Together these used 15 vCPU-hours."]}}